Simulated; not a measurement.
{"formula": "NiIr", "space_group": "R-3m", "property": "electric field gradients and quadrupole couplings", "method": {"name": "r²SCAN", "program": "our DFT code", "known_error": "These runs use our DFT code's usual PAW data, as the ground state did."}, "notes": ["The gradients are for atoms at rest. Vzz is the tensor's principal value of largest size. A coupling is the size of eQVzz/h, for the isotope's tabulated quadrupole moment Q (Stone, IAEA, INDC(NDS)-0833, 2021).", "Spin–orbit coupling is left out, which can move the gradients at and beside Ir. In our tests it moved some heavy elements' by next to nothing, and Bi's in Bi₂Se₃ by over half.", "The gradients are those of the magnetic state, whose order, uneven filling of the orbitals or slight distortion can give a site a gradient or an asymmetry that the structure's symmetry forbids. Where it makes a site's atoms differ, the largest is given. An NQR line leaves out the hyperfine field of that order, which would split it.", "The remaining notes are on the crystal's structure and ground state.", "r²SCAN can give a metal moments that are too large, or that the real one lacks, and can choose the wrong order."], "caution": "Some of these results are doubtful; see the notes after them.", "values": {"sites": {"Ni": {"Vzz_1e21_V_per_m2": 1.41, "asymmetry": 0.0, "isotope": "61Ni", "quadrupole_coupling_size_MHz": 5.52, "highest_NQR_line_MHz": 2.76}, "Ir": {"Vzz_1e21_V_per_m2": 5.01, "asymmetry": 0.0, "Vzz_axis": "along c", "isotope": "191Ir", "quadrupole_coupling_size_MHz": 98.8, "highest_NQR_line_MHz": 49.4}}}, "structure": {"cell": {"a": 2.655, "c": 24.994}, "sites": [["Ni", "6c", 0, 0, 0.128], ["Ir", "6c", 0, 0, 0.3784]], "relaxed_in": "r²SCAN", "starting_structure": "a calculated one from the Alexandria database"}, "ground_state": {"method": "r²SCAN", "program": "our DFT code", "energy_above_hull_meV_per_atom": 90, "magnetic_order": "antiferromagnetic"}, "notes_on_the_results": {"notes": ["At Ir, a coarser mesh of k-points changes the gradient by 9%.", "By Löwdin's projections in our DFT code, Ir's d orbitals hold 7.92 electrons, and dxy + dx²−y² − (dxz + dyz)/2 − dz² is −0.12, with z along the axis of Vzz. These counts move charge from anions to cations, so they compare only between sites with like neighbours, and to about 0.03 electron. A positive imbalance makes Vzz more positive, but uneven p orbitals, which aren't counted, often outweigh it.", "The gradient at Ir is less sure than the known error says.", "The gradient at Ni is less sure than the known error says. In our repeats of gradients over 0.3 × 10²¹ V/m² that passed our other checks, our DFT code's and VASP's sizes differed by over a quarter at 17 of 48 sites of Ni, against 4% of the sites of most other elements.", "At Ni, a coarser mesh of k-points may change the gradient by up to a quarter, or by 0.04 × 10²¹ V/m² where it is small.", "The remaining notes are on the crystal's structure and ground state.", "The crystal lies 90 meV per atom above another structure of this formula, one from Alexandria in space group I4_1/amd."]}, "run_times": {"this_property": ["Our DFT code, r²SCAN single point with electric field gradients, 3 runs (8 atoms, 4,096 k-points, spin-polarised): 1.9 to 2.1 min each on 16 vCPUs (Intel Xeon), summing to 6.0 min.", "Our DFT code, r²SCAN search for the lowest filling of the orbitals with electric field gradients (8 atoms, 4,096 k-points, spin-polarised): 2.1 min on 16 vCPUs (Intel Xeon).", "Our DFT code, r²SCAN single point with electric field gradients on a coarser k-mesh as a check (8 atoms, 1,728 k-points, spin-polarised): 2.0 min on 4 vCPUs (Intel Xeon).", "Our DFT code, r²SCAN single point (8 atoms, 2,700 k-points, spin-polarised): 95 s on 16 vCPUs (Intel Xeon).", "Together these used 2.7 vCPU-hours."]}}